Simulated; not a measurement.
{"material": "amorphous Zn₆₅In₃₅ oxide", "family": "amorphous oxide semiconductors", "design": {"base": "Zn", "second": "In", "second_percent": 35, "third": null, "third_percent": 0, "fourth": null, "fourth_percent": 0}, "nominal_atomic_percent": {"In": 16.09, "O": 54.02, "Zn": 29.89}, "method": "The learned potential PET-MAD-S 1.6 cooled 6 melts of about 100 atoms (starting temperature 2900 to 3200 K) at 65 to 190 K/ps, with its pressure corrected to DFT's, to 45% of their starting temperature, and then to 300 K in a few ps. r²SCAN+rVV10 then relaxed each glass's atoms and volume at 0 K. Springs kept the hot anions from pairing. So fast a quench leaves more disorder than a real glass has, and the composition may really crystallise or unmix. VASP then calculated the cells in r²SCAN+rVV10 at one k-point, without spin. A cell counts as relaxed if no force is over 0.15 eV/Å. A learned potential proposes how the ions follow a strain or a field, and directions in which it slides are pinned. That can leave one cell's modulus a fifth too high. The moduli are Voigt's averages, an upper bound. Neighbours are counted within 1.32 times the cation's usual distance to its three nearest anions, and their means are over the cations. The mean bond length averages each kind of bond's median. The formation energy is from the elements' crystals and molecules, whose runs had their own cutoff and k-meshes, with no correction. The electrons' responses are plain r²SCAN's. ε∞ is from our DFT code, by perturbation theory on a 3×3×3 mesh, with the cells as VASP had relaxed them. The ions' part of κ is VASP's, with Born charges from a finite field at one k-point. The spectrum is VASP's, of independent electrons on a 3×3×3 mesh, with the empty bands raised by HSE06's shift. Tauc's line is fitted where α is 30,000 to 200,000 per cm, and no gap is given where it ends well below the cells' lowest transitions. The index is at 633 nm, from our DFT code's ε∞, with that spectrum's dispersion.", "check_against_measurements": {"summary": "Against measurements on dense films and bulk glasses of oxides and oxynitrides, this method's mean error, and its root-mean-square error in a change, were: density 1% low and 5% (45 cases); Young's modulus 18% low and 21% (29 cases); index 1% high and 3% (34 cases); dielectric constant κ 3% low and 37% (76 cases); Tauc gap 13% low and 23% (31 cases, and 1 with no value). Over amorphous materials of all sorts, they were 1% high and 2% for 50 bond lengths, and 1% high and 13% for 53 coordination numbers. No formation energy or thermal conductivity was compared. Those cases had ε∞ from VASP's finite field at one k-point, so the index and κ with our DFT code's ε∞ haven't been compared with measurements.", "properties": {"density": {"bar": "met", "least_change_taken_as_resolved": "12%"}, "Young's modulus": {"bar": "missed, with an error in a change of 21% (23% among films), against a bar of 11% and 64% for predicting no change", "least_change_taken_as_resolved": "26%"}, "refractive index": {"bar": "missed, with an error in a change of 4.1% among films, against a bar of 3.5% and 19% for predicting no change", "least_change_taken_as_resolved": "7%"}, "dielectric constant κ": {"bar": "missed, with an error in a change of 37% (45% among films), against a bar of 15% and 90% for predicting no change", "least_change_taken_as_resolved": "57%"}, "mean bond length": {"bar": "missed, with an error in a change of 2.7% among films, against a bar of 2% and 22% for predicting no change", "least_change_taken_as_resolved": "4%"}, "mean coordination number": {"bar": "missed, with an error in a change of 13% (15% among films), against a bar of 10% and 69% for predicting no change", "least_change_taken_as_resolved": "17%"}}}, "density_g_per_cm3": {"mean": 6.178, "standard_error": 0.017, "cells": 6}, "youngs_modulus_gpa": {"mean": 96.169, "standard_error": 3.088, "cells": 5}, "refractive_index": {"mean": 2.24, "standard_error": 0.012, "cells": 4}, "static_dielectric_constant": {"mean": 14.296, "standard_error": 0.13, "cells": 4}, "mean_coordination": {"mean": 4.629, "standard_error": 0.016, "cells": 6}, "mean_bond_length_angstrom": {"mean": 2.055, "standard_error": 0.001, "cells": 6}, "formation_energy_ev_per_atom": {"mean": -1.628, "standard_error": 0.003, "cells": 6}, "reuss_lower_bound_on_youngs_modulus_gpa": 87.738, "neighbours": {"In": {"O": {"number": 5.438, "median_distance_angstrom": 2.153}}, "O": {"In": {"number": 1.616, "median_distance_angstrom": 2.153}, "Zn": {"number": 2.325, "median_distance_angstrom": 1.987}}, "Zn": {"O": {"number": 4.196, "median_distance_angstrom": 1.987}}}, "notes_on_the_results": {"remarks": ["1 of the 6 melts showed Bragg peaks at first, and ended amorphous only when cooled again, faster.", "Cell 4 gave no elastic constants. They came out unstable, which this method's noise can cause.", "HSE06's highest filled and lowest empty levels at Γ, which may be a defect's, lie 2.19, 2.03, 1.98, 2.06 eV apart in the cells. It puts the six levels on each side of the gap 1.20 eV further apart, on average, than r²SCAN does.", "No Tauc gap is given, since the fitted line ends below the cells' lowest transitions.", "The cells' own indices are 2.207, 2.259, 2.238, 2.254, and those cells' mean density is 6.193 g/cm³.", "These cells' mean spectrum absorbs at the index's wavelength (α is about 1,000 cm⁻¹), so that figure is the real part."]}, "run_times": ["melt and quench on the learned potential PET-MAD-S 1.6 (98 atoms): 2,513 s on 16 vCPUs (AMD EPYC).", "r²SCAN response to a field in our DFT code, 4 runs (98 to 100 atoms): 30 to 31 s each on one H100."]}